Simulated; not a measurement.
{"formula": "LiSrB3S6", "space_group": "Cc", "property": "Pockels effect", "method": {"name": "r²SCAN perturbation theory for χ⁽²⁾, the Raman tensors, the Born charges and the vibrations at Γ, in a clamped cell at 0 K and at low optical frequency", "program": "The DFT code, with our own scripts for combining those by Veithen, Gonze and Ghosez's formula", "known_error": "In our tests on ten bulk crystals with gaps over 1.5 eV in r²SCAN, a main entry was typically 16% from the measured one and 0.6 to 1.3 times it, but three or four times off against films of AlN and GaN, and other entries were rougher."}, "notes": ["r is in Voigt's notation, with x along a, y along b and z normal to both. Symmetry gives the entries that aren't listed, and all change sign in the inverted crystal.", "Each largest value is over all polarisations of the light and directions of the field. The field's sense, which isn't given, is the one that makes r positive, and its parts' signs follow that.", "A field E changes the refractive index n by −n³rE/2.", "The electrons' and the ions' parts are given for the six largest entries only.", "The remaining notes are on the crystal's structure and ground state.", "The gap in r²SCAN is typically 20 to 30% too narrow, by our tests."], "values": {"largest_r_pm_per_V": 1.51, "largest_n3r_pm_per_V": 12.9, "largest_n3r_over_the_permittivity_along_the_field_pm_per_V": 1.78, "of_the_largest_r": {"light_polarised": "at θ = 68° from z and φ = 147° from x", "field": "at θ = 78° from z and φ = −120° from x", "electrons_part_pm_per_V": 0.99, "ions_part_pm_per_V": 0.52, "clamped_permittivity_along_the_field": 7.51, "vibrations_that_give_most": [{"frequency_cm-1": 74, "part_pm_per_V": 0.39, "kinetic_energy": "81% on S and 13% on Sr"}, {"frequency_cm-1": 90, "part_pm_per_V": 0.33, "kinetic_energy": "67% on S and 28% on Sr"}]}, "of_the_largest_n3r": {"light_polarised": "at θ = 81° from z and φ = 135° from x", "field": "at θ = 88° from z and φ = −95° from x", "refractive_index": 2.083, "r_pm_per_V": 1.43, "electrons_part_pm_per_V": 1.01, "ions_part_pm_per_V": 0.42, "vibrations_that_give_most": [{"frequency_cm-1": 90, "part_pm_per_V": 0.44, "kinetic_energy": "67% on S and 28% on Sr"}, {"frequency_cm-1": 101, "part_pm_per_V": -0.28, "kinetic_energy": "57% on Sr and 37% on S"}]}, "of_the_largest_n3r_over_the_permittivity": {"light_polarised": "at θ = 73° from z and φ = 180° from x", "field": "at θ = 45° from z and φ = 180° from x", "refractive_index": 2.011, "r_pm_per_V": 1.3, "electrons_part_pm_per_V": 0.74, "ions_part_pm_per_V": 0.56, "clamped_permittivity_along_the_field": 5.96, "vibrations_that_give_most": [{"frequency_cm-1": 74, "part_pm_per_V": 0.76, "kinetic_energy": "81% on S and 13% on Sr"}, {"frequency_cm-1": 160, "part_pm_per_V": 0.64, "kinetic_energy": "69% on S and 29% on Sr"}]}, "r_pm_per_V": {"r62": -1.32, "r51": -1.02, "r21": -1.01, "r11": 0.85, "r31": -0.74, "r42": 0.63, "r13": -0.47, "r33": -0.45, "r23": 0.43, "r53": 0.15}, "electrons_parts_pm_per_V": {"r62": -0.93, "r51": -0.31, "r21": -0.88, "r11": 0.77, "r31": -0.06, "r42": 0.47}, "ions_parts_pm_per_V": {"r62": -0.39, "r51": -0.7, "r21": -0.12, "r11": 0.09, "r31": -0.67, "r42": 0.16}, "refractive_indices_for_light_polarised": {"at θ = 14° from z and φ = 180° from x": 1.765, "along b": 2.128, "at θ = 76° from z and φ = 0° from x": 2.136}}, "structure": {"cell": {"a": 15.004, "b": 8.747, "c": 7.938, "beta": 116.83}, "sites": [["Li", "4a", 0, 0.1065, 0], ["Sr", "4a", 0.1612, 0.3802, 0.4601], ["B", "4a", 0.2007, 0.0387, 0.8903], ["B", "4a", 0.3268, 0.3201, 0.9063], ["B", "4a", 0.4226, 0.0068, 0.9948], ["S", "4a", 0.0296, 0.392, 0.0381], ["S", "4a", 0.0872, 0.0488, 0.3564], ["S", "4a", 0.2043, 0.246, 0.8622], ["S", "4a", 0.3058, 0.0892, 0.4465], ["S", "4a", 0.3235, 0.4839, 0.343], ["S", "4a", 0.4422, 0.212, -0.0025]], "relaxed_in": "r²SCAN", "starting_structure": "a measured one from the Crystallography Open Database"}, "ground_state": {"method": "r²SCAN", "program": "dft", "energy_above_hull_meV_per_atom": 0, "magnetic_order": "none"}, "notes_on_the_results": {"notes": ["The electrons' response keeps r²SCAN's own gap, which is about 3.3 eV on its k-mesh, though a mesh can miss the band edges. The cell is clamped, as above its acoustic resonances, so the part that a piezoelectric strain adds is left out.", "An assumed error of 0.06 eV/Å² in the force constants could change the largest r by about 0.16 pm/V.", "An assumed error of 0.06 eV/Å² in the force constants could change the r in the largest n³r over the permittivity by about 0.18 pm/V."]}, "run_times": {"this_property": ["r²SCAN DFPT Raman tensors and χ⁽²⁾ with their ground state (22 atoms, 2×2×2 k-mesh, 3×3×3 k-mesh for the density and further k-points of its own for the field's response): 93 s on 16 vCPUs (AMD EPYC).", "r²SCAN DFPT Γ-point phonons, permittivity and Born charges with their ground state (22 atoms, 24 k-points, further k-points of its own for the field's response): 74 s on 16 vCPUs (AMD EPYC).", "Together these used 45 vCPU-minutes."]}}